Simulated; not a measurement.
{"formula": "C15H16FeO2", "space_group": "P2_1", "property": "Mössbauer parameters", "of": {"nucleus": "57Fe"}, "method": {"name": "r²SCAN+rVV10", "program": "dft", "known_error": "In our tests its isomer shifts missed 37 measured ones by 0.07 mm/s on average, and its splittings were typically a quarter off, but far more in FeSi, FeP and FeSe and where d orbitals are nearly degenerate."}, "notes": ["The parameters are for atoms at rest. Velocities are for the γ ray of 14.41 keV. The splitting has the sign of eQVzz, for the excited level's tabulated quadrupole moment Q of +160 mb (Stone, IAEA, INDC(NDS)-0833, 2021).", "The isomer shift is against α-iron, at room temperature, from the density at the nucleus by a straight line that is fitted to the measured shifts of 37 sites.", "The remaining notes are on the crystal's structure and ground state.", "In a crystal of molecules, the gap in r²SCAN+rVV10 was typically 35 to 45% narrower than by G₀W₀ in our tests."], "structure": {"cell": {"a": 5.629, "b": 12.446, "c": 8.517, "beta": 99.05}, "sites": [["Fe", "2a", 0.1299, 0.0006, 0.1172], ["H", "2a", 0.0399, 0.5262, 0.5927], ["H", "2a", 0.0554, 0.6959, 0.7919], ["H", "2a", 0.0381, 0.8355, 0.3689], ["H", "2a", 0.1094, 0.0623, 0.803], ["H", "2a", 0.1435, 0.7738, 0.0955], ["H", "2a", 0.1456, 0.8293, 0.5752], ["H", "2a", 0.1685, 0.6527, 0.3685], ["H", "2a", 0.2783, 0.3703, 0.8897], ["H", "2a", 0.3078, 0.5478, 0.0769], ["H", "2a", 0.2765, 0.4645, 0.4299], ["H", "2a", 0.384, 0.8933, 0.9075], ["H", "2a", 0.3528, 0.1958, 0.0801], ["H", "2a", 0.3813, 0.67, 0.5417], ["H", "2a", 0.3905, 0.3521, 0.3389], ["H", "2a", 0.3758, 0.5282, 0.7963], ["H", "2a", 0.4631, 0.9793, 0.6594], ["C", "2a", 0.0571, -0.0017, 0.8759], ["C", "2a", 0.08, 0.847, 0.0346], ["C", "2a", 0.092, 0.14, 0.2363], ["C", "2a", 0.0996, 0.05, 0.3408], ["C", "2a", 0.1458, 0.3975, 0.9597], ["C", "2a", 0.1599, 0.4913, 0.0576], ["C", "2a", 0.2054, 0.909, 0.933], ["C", "2a", 0.196, 0.8195, 0.4574], ["C", "2a", 0.2986, 0.7089, 0.4312], ["C", "2a", 0.3094, 0.1406, 0.1694], ["C", "2a", 0.3212, 0.9943, 0.3387], ["C", "2a", 0.4024, 0.8967, 0.4347], ["C", "2a", 0.4411, 0.4246, 0.4088], ["C", "2a", 0.4519, 0.0512, 0.2334], ["C", "2a", 0.4977, 0.7302, 0.3359], ["O", "2a", 0.3984, 0.1675, 0.7379], ["O", "2a", 0.4451, 0.3349, 0.658]], "relaxed_in": "r²SCAN+rVV10", "starting_structure": "a measured one from the Crystallography Open Database"}, "values": {"sites": {"Fe": {"isomer_shift_mm_per_s": 0.41, "quadrupole_splitting_mm_per_s": 2.0, "Vzz_1e21_V_per_m2": 12.0, "asymmetry": 0.04, "Vzz_axis": "at 38° to its shortest bond (to C)"}}}, "ground_state": {"method": "r²SCAN+rVV10", "program": "dft", "energy_above_hull_meV_per_atom": 181, "magnetic_order": "none"}, "notes_on_the_results": {"notes": ["By Löwdin's projections, Fe's d orbitals hold 6.88 electrons, and dxy + dx²−y² − (dxz + dyz)/2 − dz² is +0.64, with z along the axis of Vzz. These counts move charge from anions to cations, so they compare only between sites with like neighbours, and to about 0.03 electron. A positive imbalance makes Vzz more positive, but uneven p orbitals, which aren't counted, often outweigh it.", "The remaining notes are on the crystal's structure and ground state.", "Its volume ends 7% smaller than in the measured structure from which it began. The calculation leaves out thermal and zero-point expansion."]}, "run_times": {"this_property": ["r²SCAN+rVV10 single point with electric field gradients (68 atoms, 84 k-points): 69 s on 16 vCPUs (Intel Xeon).", "r²SCAN+rVV10 single point (68 atoms, 84 k-points): 34 s on 16 vCPUs (AMD EPYC).", "Together these used 27 vCPU-minutes."]}}